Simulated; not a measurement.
{"formula": "TiTaN2", "space_group": "P4/mmm", "property": "surface energy and work function", "of": {"face": "(1 1 0)", "termination": "TiTaN2, with TiTaN2 at 2.16 Å beneath it as cut"}, "method": {"name": "r²SCAN on a slab", "program": "our DFT code", "known_error": "In our r²SCAN tests, work functions were 0.2 eV too low on average and up to 0.7 (37 faces of 16 crystals), and five elements' mean surface energies within 21% of measurement; compounds' are untested."}, "notes": ["The surface stress is rough: in our test on one face of a metal, it went from 0.8 to 1.9 N/m with the mesh and the thickness.", "The slab is bare and stoichiometric. A learned potential (PET-OMat) chose its cut and starting positions, from which r²SCAN relaxed it, with its middle held. A reconstruction may have been missed, and no other thickness was tried.", "The values leave out spin–orbit coupling."], "values": {"surface_energy_J_per_m2": 1.34, "work_function_eV": 2.85, "tensile_surface_stress_averaged_over_directions_N_per_m": 5.8, "outer_atoms_move_out_from_slab_middle_A": {"Ta": -0.14, "N": 0.13, "Ti": -0.15}}, "structure": {"cell": {"a": 3.061, "c": 4.31}, "sites": [["Ti", "1a", 0, 0, 0], ["Ta", "1d", 0.5, 0.5, 0.5], ["N", "1b", 0, 0, 0.5], ["N", "1c", 0.5, 0.5, 0]], "relaxed_in": "r²SCAN", "starting_structure": "an ordered model of a disordered alloy, made by putting other elements into a structure from the Materials Project or the Crystallography Open Database and relaxing it with the learned potential PET-OMat", "slab": {"atoms": 28, "thickness_A": 15.2, "surface_cell": {"a": 4.31, "b": 4.33, "gamma": 90.0}}}, "ground_state": {"method": "r²SCAN", "program": "our DFT code", "energy_above_hull_meV_per_atom": 154, "magnetic_order": "none"}, "repeats": [{"of": "a slab", "report": ["VASP repeated this slab, with its atoms where our DFT code left them. Its figures, with our DFT code's in brackets, are: surface energy 1.34 J/m² (1.34 J/m²); surface stress 5.9 N/m (5.8 N/m); work function 2.86 eV (2.85 eV).", "Its runs were for 2 slabs together."]}], "notes_on_the_results": {"notes": ["The cut breaks 21.4 Ti–Ta (3.05 Å), 10.7 Ta–N (2.16 Å), 10.7 Ta–Ta (3.06 Å), 10.7 Ti–N (2.16 Å) and 10.7 Ti–Ti (3.06 Å) bonds per nm², for the two new faces together."]}, "run_times": {"this_property": ["The learned potential PET-OMat, first guess at the structure, which DFT may not use (4 atoms): 9 s on 4 vCPUs (Intel Xeon).", "The learned potential PET-OMat, screening and relaxations of candidate slabs, 3 runs (at most 112 atoms): from 22 s (1 face) to 81 s (12 faces) on 16 vCPUs, summing to 2.6 min.", "Our DFT code, r²SCAN relaxation in a fixed cell (28 atoms, 81 k-points, cell with vacuum, 6 steps): 4 s on one H100 GPU.", "Our DFT code, r²SCAN relaxation in a fixed cell (16 atoms, 144 k-points, cell with vacuum, 6 steps): 41 s on 4 vCPUs (Intel Xeon Platinum 8488C).", "Our DFT code, r²SCAN relaxation in a fixed cell (40 atoms, 54 k-points, cell with vacuum, 6 steps): 39 s on 16 vCPUs (AMD EPYC).", "Our DFT code, r²SCAN single point (28 atoms, 169 k-points, cell with vacuum): 3 s on one H100 GPU.", "Our DFT code, r²SCAN single point, 4 runs: from 7 s (4 atoms, 5,184 k-points) to 24 s (16 atoms, 324 k-points, cell with vacuum) on 4 vCPUs, summing to 64 s.", "Our DFT code, r²SCAN single point (40 atoms, 117 k-points, cell with vacuum): 27 s on 16 vCPUs (AMD EPYC).", "Together these used 67 vCPU-minutes and 7 s of an H100.", "These runs were for 3 cuts of its faces together."]}}